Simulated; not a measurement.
{"formula": "C15H17N3O2", "space_group": "P2_1", "property": "relaxed structure and formation energy", "method": {"name": "r²SCAN+rVV10", "program": "dft", "known_error": "On molecular and organic crystals with hydrogen in our tests, none with a Hubbard U, it put 14 formation energies 0.1 eV per atom below their measured enthalpies, and made volumes 5% too small, on average. Its competing phases and elements may have used any of our builds. Put on one zero, their energies agreed within 0.13 meV per atom in nine of ten, but about one magnetic run in fifty ended in another state."}, "notes": ["The hull is built from a list of measured and predicted phases of these elements, in the same method. Most of those were relaxed by a learned potential and then loosely by DFT, which in a few left the potential's cell as it was.", "The formation energy leaves out zero-point energy, which matters with so much hydrogen.", "The cohesive energy is relative to free atoms, and not to free molecules.", "An organic compound can lie far above the hull and still keep, since its bonds change only over high barriers.", "The groups are judged by their atoms' distances, and leave out bonds to metals.", "A label such as C1 counts that element's sites, in the structure's order.", "The formation energy is relative to graphite, H₂ molecules, O₂ molecules and N₂ molecules.", "Our list of phases has no other structure of this formula, so none was compared.", "In a crystal of molecules, the gap in r²SCAN+rVV10 was typically 35 to 45% narrower than by G₀W₀ in our tests."], "values": {"formation_energy_eV_per_atom": -0.129, "energy_above_hull_meV_per_atom": 201, "cohesive_energy_eV_per_atom": 4.87, "band_gap_eV": 3.37, "gap_is_direct": true, "least_direct_gap_eV": 3.37, "density_g_per_cm3": 1.44, "volume_Å3_per_atom": 8.49, "magnetic_order": "none", "covalent_groups_of_non_metals_per_formula_unit": {"C15H17N3O2": 1}, "dimensions_of_bonding": 0, "is_polar": true, "nearest_neighbours_Å": {"C–H": 1.08, "C–O": 1.22, "C–C": 1.33, "C–N": 1.36}, "neighbours": {"C1, C2, C3, C6, C7 and C15": "1 H at 1.08 to 1.09 Å and 2 C at 1.33 to 1.49 Å (C–C–C 120 to 122°)", "C4": "3 C (1 at 1.39, 1 at 1.40 and 1 at 1.51 Å)", "C5 and C12": "2 H at 1.09 to 1.10 Å (109° apart), 1 N at 1.45 to 1.46 Å and 1 C at 1.51 to 1.52 Å (N–C–C 110 to 115°)", "C8": "1 O at 1.24 Å and 2 N at 1.36 and 1.37 Å", "C9": "1 H at 1.09 Å, 1 N at 1.46 Å and 2 C at 1.51 and 1.53 Å", "C10": "1 O at 1.22 Å, 1 N at 1.37 Å and 1 C at 1.51 Å", "C11": "3 H at 1.09 Å and 1 C at 1.53 Å", "C13": "2 H at 1.09 and 1.10 Å (107° apart) and 2 C at 1.49 and 1.52 Å (C–C–C 109°)", "C14": "1 H at 1.08 Å, 1 C at 1.33 Å and 1 N at 1.40 Å (C–C–N 123°)", "H1, H2, H3, H4, H5, H6, H7, H8, H9, H10, H11, H12, H13, H14, H15, H16 and H17": "1 C at 1.08 to 1.10 Å", "O1 and O2": "1 C at 1.22 to 1.24 Å", "N1": "3 C (1 at 1.36 and 2 at 1.46 Å)", "N2 and N3": "2 C at 1.37 to 1.45 Å and 1 N at 1.40 Å"}, "lowest_mixture_of_other_formulas": [{"formula": "NH3·H2O", "space_group": "Pbca", "share_of_atoms": 0.378, "formation_energy_eV_per_atom": -0.675}, {"formula": "C", "share_of_atoms": 0.378}, {"formula": "CH4", "space_group": "I-43m", "share_of_atoms": 0.135, "formation_energy_eV_per_atom": -0.258, "structure_is_from": "the Materials Project"}, {"formula": "NH3", "space_group": "P2_13", "share_of_atoms": 0.108, "formation_energy_eV_per_atom": -0.365, "structure_is_from": "the Materials Project"}], "energy_above_that_mixture_meV_per_atom": 201}, "structure": {"cell": {"a": 6.821, "b": 10.119, "c": 9.127, "beta": 94.59}, "sites": [["C", "2a", 0.009, 0, 0.2012], ["C", "2a", 0.0156, 0.921, 0.3261], ["C", "2a", 0.0531, 0.4688, 0.5445], ["C", "2a", 0.0694, 0.6273, 0.7969], ["C", "2a", 0.0845, 0.7118, 0.9341], ["C", "2a", 0.1265, 0.5966, 0.5403], ["C", "2a", 0.1354, 0.6748, 0.6662], ["C", "2a", 0.1318, 0.1452, 0.8794], ["C", "2a", 0.2531, 0.308, 0.0667], ["C", "2a", 0.3854, 0.3649, 0.9582], ["C", "2a", 0.3811, 0.2382, 0.1885], ["C", "2a", 0.3807, 0.0845, 0.7073], ["C", "2a", 0.396, 0.1514, 0.5594], ["C", "2a", 0.4942, 0.3443, 0.7145], ["C", "2a", 0.4927, 0.2826, 0.5851], ["H", "2a", 0.0493, 0.4077, 0.4467], ["H", "2a", 0.0652, 0.9633, 0.101], ["H", "2a", 0.0745, 0.8217, 0.3221], ["H", "2a", 0.1332, 0.8114, 0.9071], ["H", "2a", 0.1756, 0.6348, 0.4385], ["H", "2a", 0.193, 0.6685, 0.0148], ["H", "2a", 0.1926, 0.7747, 0.6632], ["H", "2a", 0.18, 0.3932, 0.112], ["H", "2a", 0.2486, 0.1619, 0.5036], ["H", "2a", 0.2918, 0.207, 0.2757], ["H", "2a", 0.2832, -0.0006, 0.6997], ["H", "2a", 0.4539, 0.1521, 0.1456], ["H", "2a", 0.4331, 0.83, 0.5014], ["H", "2a", 0.4337, 0.9374, 0.2596], ["H", "2a", 0.4919, 0.3077, 0.2341], ["H", "2a", 0.474, 0.5543, 0.2445], ["H", "2a", 0.4808, 0.0894, 0.4893], ["O", "2a", 0.0241, 0.0522, 0.8373], ["O", "2a", 0.4768, 0.4679, 0.9821], ["N", "2a", 0.0987, 0.2248, 0.9948], ["N", "2a", 0.2953, 0.1755, 0.8076], ["N", "2a", 0.3982, 0.2942, 0.832]], "relaxed_in": "r²SCAN+rVV10", "before_relaxation": {"source": "a measured one from the Crystallography Open Database", "space_group": "P2_1", "cell": {"a": 7.023, "b": 10.354, "c": 9.216, "beta": 93.18}, "sites": [["C", "2a", 0.0047, 0, 0.2023], ["C", "2a", 0.0127, 0.9261, 0.3276], ["C", "2a", 0.0486, 0.4761, 0.5444], ["C", "2a", 0.0676, 0.6248, 0.7981], ["C", "2a", 0.0797, 0.7041, 0.9345], ["C", "2a", 0.1162, 0.6002, 0.542], ["C", "2a", 0.1269, 0.6745, 0.6678], ["C", "2a", 0.1388, 0.1408, 0.8815], ["C", "2a", 0.2504, 0.2991, 0.0673], ["C", "2a", 0.3747, 0.3588, 0.9589], ["C", "2a", 0.3757, 0.2278, 0.1819], ["C", "2a", 0.3918, 0.0836, 0.7148], ["C", "2a", 0.4051, 0.1464, 0.5676], ["C", "2a", 0.4811, 0.3415, 0.7137], ["C", "2a", 0.4863, 0.2787, 0.5884], ["H", "2a", 0.044, 0.4249, 0.4586], ["H", "2a", 0.0493, 0.9648, 0.1153], ["H", "2a", 0.0608, 0.8404, 0.3255], ["H", "2a", 0.1281, 0.791, 0.9111], ["H", "2a", 0.1561, 0.6357, 0.4536], ["H", "2a", 0.1738, 0.6636, 0.0045], ["H", "2a", 0.1752, 0.7601, 0.6647], ["H", "2a", 0.1855, 0.371, 0.1176], ["H", "2a", 0.2769, 0.1516, 0.5175], ["H", "2a", 0.2962, 0.1943, 0.2575], ["H", "2a", 0.3167, 0.0029, 0.7044], ["H", "2a", 0.4405, 0.1559, 0.1362], ["H", "2a", 0.4564, 0.8193, 0.4907], ["H", "2a", 0.4604, 0.9241, 0.2777], ["H", "2a", 0.4709, 0.2874, 0.2256], ["H", "2a", 0.4788, 0.5613, 0.245], ["H", "2a", 0.488, 0.0942, 0.5068], ["O", "2a", 0.0398, 0.0474, 0.842], ["O", "2a", 0.4545, 0.4626, 0.9798], ["N", "2a", 0.1012, 0.2187, 0.9952], ["N", "2a", 0.3011, 0.1707, 0.8136], ["N", "2a", 0.3928, 0.2906, 0.8336]]}}, "measured": ["Measured at 173 K: a = 7.023 Å, b = 10.354 Å, c = 9.216 Å and β = 93.18° (Chem.Commun., 2014; COD 7115480). The relaxed volume is 6.2% smaller. In the measured cell, the relaxed fractional coordinates put every atom but H within 0.16 Å of its measured place, and every H within 0.27 Å. A measured place of H is often rough, above all where it was found with X-rays, which hardly see H and put it too near the atom that it is bonded to."], "notes_on_the_results": {"notes": ["DFT reaches this structure both by itself and after a learned potential has taken the relaxation's first steps. No distortion of lower symmetry was looked for, except any that an order of spins or orbitals brings, so the crystal may be unstable against one.", "Its volume ends 6% smaller than in the measured structure from which it began. The calculation leaves out thermal and zero-point expansion.", "The strongest bonds, judged by their lengths, form separate C₁₅H₁₇O₂N₃ groups, and the shortest contact between those is H–H at 2.17 Å. Between atoms other than H it is C–O at 3.15 Å.", "No moments survive from a start with parallel spins.", "The band gap is direct, at the zone-boundary point k = (0.5, 0, −0.5). The valence bands are as high at a point near k = (0.27, 0, 0.3), to within 0.01 eV. Here k is in the reciprocal axes of the conventional cell."]}, "run_times": {"relaxation_and_ground_state": ["The learned potential PET-MAD, first guess at the structure, which DFT may not use (74 atoms): 91 s on 4 vCPUs (AMD EPYC).", "r²SCAN+rVV10 single point, 2 runs (74 atoms, 16 k-points, spin-polarised): 16 to 17 s each on 16 vCPUs (AMD EPYC).", "r²SCAN+rVV10 relaxation, 3 runs (74 atoms): from 27 s (12 k-points, 14 steps) to 45 s (16 k-points, 14 steps) on 16 vCPUs (AMD EPYC), summing to 1.9 min.", "r²SCAN+rVV10 single point with band energies, 3 runs (74 atoms, 20 k-points): from 23 s (bands at 17 k-points) to 45 s (bands at 70 k-points) on 16 vCPUs (AMD EPYC), summing to 97 s.", "Together these used 70 vCPU-minutes."]}}